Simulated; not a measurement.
{"subject": "Diffusion of one O adatom on Ta(100)", "series": ["Adatoms on Ta(100), in which the adatom changes", "O adatoms on metals' bcc (100) faces, in which the substrate's metal changes"], "substrate": "The cell has Ta₉₆ and one adatom, in 13.18 × 13.18 Å at 90°, and is 23.7 Å high. It was cut from the bcc crystal (a = 3.294 Å in r²SCAN+rVV10), and its lowest 32 atoms are held. The clean slab was relaxed in each semilocal method, also from one random shake, which found nothing lower by over 0.02 eV. No other reconstruction was tried, whatever the real face does.", "method": {"r²SCAN+rVV10": "Plane-wave PAW in the DFT code, with a cutoff of 570 eV (the middle of a smooth one), 3 × 3 k-points centred on Γ, Gaussian smearing of 0.15 eV extrapolated to zero, and a dipole correction. Sites and saddles were run without spin, unless a test of each found a lower magnetic state. Each site and saddle is converged to 0.03 eV/Å on DFT's own forces, and each saddle's DFT curvature along its path is negative or nearly zero, unless a doubt says otherwise. Forces had an SCF tolerance of 1e-6 eV an atom, which is looser than the default. Each energy had the default, and the program's search for lower electronic states.", "PBEsol": "Converged in the same way at its own lattice constant (-0.4%), with a cutoff of 510 eV. Its points began at r²SCAN+rVV10's, and it had no search of its own for other sites or paths.", "RPBE": "Converged in the same way at its own lattice constant (+1.4%), with a cutoff of 510 eV. r²SCAN+rVV10's points didn't give its barriers, so it had a search of its own, from those paths.", "search": "The learned potential PET-MAD-S v1.6.0, corrected to this case's 14 r²SCAN+rVV10 points, proposed the structures. From 5 unlike places it found 2 sites and traced 2 paths between sites. Exchange with the surface's atoms isn't covered. Every energy here is DFT's, but which sites a saddle joins, and the stability of each point in other directions, rest on that corrected potential.", "left_out": "The energies have no zero-point or thermal part, and no spin–orbit coupling. The cell is neutral, and the surface has no defects but those named."}, "known_errors": ["Against 87 measured barriers on flat faces, mostly of metals, r²SCAN+rVV10's median error is 26% (0.08 eV), more often too high than too low, which misses our mark of 20%. Between cases that share an adatom or a substrate and differ by over 0.1 eV, it has the right order in 169 of 186 pairs, with a mean error of 47% of the mean difference. The measurements have errors too, and those of different laboratories sometimes differ severalfold. On the 67 that all three have, the median errors are 25% in r²SCAN+rVV10, 26% in PBEsol and 19% in RPBE.", "Against 26 measured adsorption energies of metal atoms, nearly all on metals, r²SCAN+rVV10's median error is 26% (0.53 eV; always guessing the measured median gives 15%), and it binds too strongly in 21. That misses our mark of 10%.", "A harder search from other starts, begun on another potential, was made for 24 random cases of this sort. It changed none of 31 barriers by over 0.03 eV, and 2 more had a value in only one of the searches. Rearranged structures are only met by chance, and it met one over 0.1 eV below the usual search's lowest in 1 of those cases. In one its lowest site was 1.6 eV (20%) higher.", "In 15 random cases on flat metals, two more layers with a finer k-mesh and more vacuum changed barriers by a mean of 0.01 eV (2% of their mean size) and at most 0.03 eV, and adsorption energies by a mean of 0.04 eV (1% or less of their mean size) and at most 0.14 eV. In 1 case the larger cell gave no barrier. In one more the two cells' lowest sites were unlike structures, 2.8 eV apart.", "In 11 random cases on flat metals, a wider cell changed barriers by a mean of 0.01 eV (3% of their mean size) and at most 0.07 eV, and adsorption energies by a mean of 0.04 eV (1% of their mean size) and at most 0.11 eV. In one more the two cells' lowest sites were unlike structures, 1.1 eV apart."], "meanings": "An adsorption energy is from the clean slab and the free atom, and is negative where the atom binds. A barrier for hopping is the highest saddle on the lowest route that was found from the adatom's lowest site to a copy of it, less that site's energy. A structure counts as rearranged, and not as a site, if an atom of the slab has left its place, or if the adatom lies over 2 Å below where it would touch the slab from above (by covalent radii).", "energies_eV": {"barrier for hopping, in the easiest direction": {"r²SCAN+rVV10": 0.405, "PBEsol": 0.347, "RPBE": 0.273}, "adsorption energy": {"r²SCAN+rVV10": -7.899, "PBEsol": -8.197, "RPBE": -7.272}}, "agreement_between_methods": ["The barrier for hopping spans 0.132 eV among these 3 methods, or 39% of their mean size.", "The adsorption energy spans 0.925 eV among these 3 methods, or 12% of their mean size.", "They agree on the sign of each energy that more than one of them gives."], "rates_per_second": {"about": "At 25, 100, 250 and 400 °C, for crossing one copy of that saddle from the site that its barrier counts from, by transition-state theory with no tunnelling or recrossing. Every method takes r²SCAN+rVV10's prefactors, which treat the adatom alone, on a held slab, as a quantum harmonic oscillator. The prefactors haven't been checked against measurements, and an error of 0.1 eV in a barrier changes a rate 49-fold at 25 °C and 5.6-fold at 400 °C.", "hopping, in the easiest direction": {"prefactor": "2.5e12, 2.6e12, 2.8e12, 2.8e12 (from vibrations of 7.1, 7.1 and 12.4 THz at the site, and 13.5 and 15.7 THz across the saddle)", "r²SCAN+rVV10": "3.5e5, 8.8e6, 3.5e8, 2.6e9", "PBEsol": "3.3e6, 5.4e7, 1.3e9, 7.1e9", "RPBE": "6.0e7, 5.4e8, 6.5e9, 2.5e10", "fastest_over_slowest": "1.7e2, 61, 19, 9.7"}}, "routes_in_r²SCAN+rVV10": {"barrier for hopping, in the easiest direction": "Routes of this height span the whole plane. On the corrected potential one of them has 2 moves, of 1.9 and 1.9 Å, and advances by (3.3, 0.0) Å."}, "sites_and_saddles_in_r²SCAN+rVV10": {"lowest site": {"place": "a fourfold hollow", "nearest_neighbours_A": "4 Ta at 2.26, 1 Ta at 2.27", "height_over_the_clean_slab's_outermost_atom_A": 0.61, "most_displaced_atom_of_the_slab": "Ta, by 0.22 Å", "adatom's_Bader_charge_e": -1.36, "adatom's_Hirshfeld_moment_muB": 0.0, "change_in_the_work_function_eV": -0.11, "atoms_around_the_adatom_A": "O 0.00 0.00 0.00; Ta 1.55 1.55 -0.58; Ta -1.55 1.55 -0.58; Ta -1.55 -1.55 -0.58; Ta 1.55 -1.55 -0.58; Ta 0.00 0.00 -2.27; Ta 0.00 3.28 -2.06; Ta 3.28 0.00 -2.06; Ta -3.28 0.00 -2.05; Ta 0.00 -3.28 -2.05"}, "saddle of the hop": {"energy_over_the_lowest_site_eV": 0.405, "place": "0.6 Å from a bridge", "nearest_neighbours_A": "2 Ta at 1.96", "height_over_the_clean_slab's_outermost_atom_A": 1.21, "most_displaced_atom_of_the_slab": "Ta, by 0.22 Å", "adatom's_Bader_charge_e": -1.22, "adatom's_Hirshfeld_moment_muB": 0.0, "change_in_the_work_function_eV": -0.05, "adatom's_rough_share_of_the_motion_along_the_path": 0.87, "atoms_around_the_adatom_A": "O 0.00 0.00 0.00; Ta 1.53 0.65 -1.05; Ta -1.53 0.65 -1.05; Ta 0.00 -1.09 -2.70; Ta 1.60 -2.80 -1.23; Ta -1.60 -2.80 -1.23; Ta 0.00 2.22 -2.69"}, "other site 1": {"energy_over_the_lowest_site_eV": 0.201, "place": "a bridge", "nearest_neighbours_A": "2 Ta at 1.94", "height_over_the_clean_slab's_outermost_atom_A": 1.53, "most_displaced_atom_of_the_slab": "Ta, by 0.31 Å", "adatom's_Bader_charge_e": -1.2, "adatom's_Hirshfeld_moment_muB": 0.0, "change_in_the_work_function_eV": -0.03, "atoms_around_the_adatom_A": "O 0.00 0.00 0.00; Ta -1.45 0.00 -1.30; Ta 1.45 0.00 -1.30; Ta 0.00 -1.64 -3.02; Ta 0.00 1.64 -3.02; Ta 1.61 -3.31 -1.56; Ta -1.61 3.31 -1.56; Ta 1.61 3.31 -1.56; Ta -1.61 -3.31 -1.56"}}, "in_the_other_searches": {"RPBE": {"lowest site": {"place": "a bridge", "nearest_neighbours_A": "2 Ta at 1.97", "size_of_the_adatom's_moment_muB": 0.0}, "saddle of the easiest hop": {"place": "0.6 Å from a bridge", "nearest_neighbours_A": "2 Ta at 1.99", "size_of_the_adatom's_moment_muB": 0.0}}}, "clean_surface": {"work_function_eV": {"r²SCAN+rVV10": 3.9, "PBEsol": 3.87, "RPBE": 3.62}, "top_layer's_d_band_centre_from_the_Fermi_level_eV": {"r²SCAN+rVV10": {"Ta": 0.92}}}, "free_atom": {"moment_muB": {"r²SCAN+rVV10": 2.0, "PBEsol": 2.0, "RPBE": 2.0}}, "run_times": ["r²SCAN+rVV10 relaxation of a bulk metal in the DFT code (1 atoms): 12 s on 8 vCPUs (AMD EPYC).", "r²SCAN+rVV10 relaxation of a clean slab (96 atoms): 1,426 s on 16 vCPUs (AMD EPYC).", "search for sites and paths on the learned potential PET-MAD-S v1.6.0 (97 atoms): 176 s on 8 vCPUs (AMD EPYC).", "r²SCAN+rVV10 single points that steer the search in the DFT code (97 atoms): 52 s on one H100.", "search for sites and paths on the learned potential PET-MAD-S v1.6.0, corrected to the DFT points so far, 5 runs (97 atoms): 123 to 235 s each on 8 vCPUs (AMD EPYC, Intel Xeon).", "r²SCAN+rVV10 points that settle a minimum, and its search for lower states, in the DFT code, 2 runs (97 atoms): 115 to 118 s each on one H100.", "r²SCAN+rVV10 points that settle a saddle, and its search for lower states, in the DFT code (97 atoms): 141 s on one H100.", "r²SCAN+rVV10 single point of a clean slab, with the search for lower states, in the DFT code (96 atoms): 78 s on one H100.", "r²SCAN+rVV10 states of a free atom in the DFT code (1 atoms): 51 s on 8 vCPUs (AMD EPYC).", "r²SCAN+rVV10 single points for the adatom's vibrations in the DFT code, 2 runs (97 atoms): 56 to 65 s each on one H100.", "PBEsol relaxation of a bulk metal in the DFT code (1 atoms): 8 s on 8 vCPUs (AMD EPYC).", "PBEsol relaxation of a clean slab, 2 runs (96 atoms): 50 to 502 s each on 16 vCPUs (AMD EPYC).", "PBEsol single point of a clean slab, with the search for lower states, in the DFT code (96 atoms): 35 s on one H100.", "PBEsol states of a free atom in the DFT code (1 atoms): 16 s on 8 vCPUs (AMD EPYC).", "PBEsol points that settle a minimum, and its search for lower states, in the DFT code, 2 runs (97 atoms): 47 to 48 s each on one H100.", "PBEsol points that settle a saddle, and its search for lower states, in the DFT code (97 atoms): 77 s on one H100.", "RPBE relaxation of a bulk metal in the DFT code (1 atoms): 9 s on 8 vCPUs (AMD EPYC).", "RPBE relaxation of a clean slab, 2 runs (96 atoms): 108 to 612 s each on 16 vCPUs (AMD EPYC, Intel Xeon).", "RPBE single point of a clean slab, with the search for lower states, in the DFT code (96 atoms): 40 s on one H100.", "RPBE states of a free atom in the DFT code (1 atoms): 16 s on 8 vCPUs (AMD EPYC).", "RPBE points that settle a minimum, and its search for lower states, in the DFT code, 2 runs (97 atoms): 51 to 53 s each on one H100.", "RPBE points that settle a saddle, and its search for lower states, in the DFT code, 2 runs (97 atoms): 68 to 74 s each on one H100.", "RPBE single points that steer the search in the DFT code (97 atoms): 22 s on one H100."]}